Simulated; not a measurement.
{"formula": "BaRh6Sb4", "space_group": "P-6m2", "property": "plasma frequency and Fermi velocity", "method": {"name": "r²SCAN", "program": "The DFT code and BoltzTraP2 26.3.1", "known_error": "In our tests on 28 metals, its plasma frequencies missed the measured ones by 13% in the median and were mostly too high, most of all in the magnets Fe and FeSn, at 1.7 and 2.6 times the measured."}, "notes": ["BoltzTraP2 interpolated the bands from 561 irreducible k-points. The sums over the Fermi surface are at 300 K, without spin–orbit coupling. The plasma frequency is Drude's, unscreened. All electrons are taken to have one mean free path λ, which isn't calculated. Correlations that make electrons heavier are left out."], "values": {"plasma_frequency_eV": 3.1, "rms_fermi_velocity_1e5_m_per_s": 3.51, "resistivity_times_mean_free_path_1e-16_ohm_m2": 20.1, "lowest_plasma_frequency_eV": 2.99, "highest_plasma_frequency_eV": 3.32, "resistivity_times_mean_free_path_along_best_axis_1e-16_ohm_m2": 17.9, "resistivity_times_mean_free_path_along_worst_axis_1e-16_ohm_m2": 21.4}, "structure": {"cell": {"a": 7.626, "c": 4.116}, "sites": [["Ba", "1a", 0, 0, 0], ["Rh", "3j", 0.5353, 0.4647, 0], ["Rh", "3k", 0.2055, 0.7945, 0.5], ["Sb", "1c", "1/3", "2/3", 0], ["Sb", "3k", 0.8058, 0.1942, 0.5]], "relaxed_in": "r²SCAN", "starting_structure": "a calculated one, made by putting other elements into a structure from the Materials Project or the Crystallography Open Database and relaxing it with the learned potential PET-OMat"}, "ground_state": {"method": "r²SCAN", "program": "dft", "energy_above_hull_meV_per_atom": 25, "magnetic_order": "none"}, "notes_on_the_results": {"notes": ["The plasma frequency is 2.99 eV in the ab plane and 3.32 along c, with a root mean square of 3.10. On their own k-mesh, these sums have 0.56 states per eV and atom at the Fermi level.", "The resistivity times λ is 21.4 × 10⁻¹⁶ Ω m² in the ab plane and 17.9 along c, with a harmonic mean of 20.1."]}, "run_times": {"this_property": ["r²SCAN single point with band energies (11 atoms, 250 k-points, bands at 42 k-points): 30 s on 4 vCPUs (AMD EPYC).", "r²SCAN single point with band energies, 6 runs (11 atoms, 250 k-points): from 17 s (bands at 108 k-points) to 36 s (bands at 320 k-points) on 16 vCPUs (AMD EPYC), summing to 3.0 min.", "BoltzTraP2, band interpolation and Boltzmann transport, 4 runs (11 atoms): from 3 s (4 bands, 42 irreducible k-points) to 6 s (5 bands, 561 irreducible k-points) on 4 vCPUs (AMD EPYC), summing to 16 s.", "Together these used 50 vCPU-minutes."]}}